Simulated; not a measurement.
{"formula": "Hf10VSnSb4", "space_group": "I422", "property": "electric field gradients and quadrupole couplings", "method": {"name": "r²SCAN", "program": "dft", "known_error": "In our tests on 74 crystals, none a known magnet or with a U, 83 quadrupole couplings lay typically 10% from the measured ones, but small ones can be far off, and in four salts with nearly degenerate d orbitals Fe's Mössbauer splittings were mostly 1.6 to 3 times too large."}, "notes": ["The gradients are for atoms at rest. Vzz is the tensor's principal value of largest size. A coupling is the size of eQVzz/h, for the isotope's tabulated quadrupole moment Q (Stone, IAEA, INDC(NDS)-0833, 2021). A site's number counts its element's sites in the structure's order.", "Spin–orbit coupling is left out, which can move the gradients at and beside Hf, Sn and Sb. In our tests it moved some heavy elements' by next to nothing, and Bi's in Bi₂Se₃ by over half.", "The remaining notes are on the crystal's structure and ground state.", "r²SCAN can give a metal moments that are too large, or that the real one lacks, and can choose the wrong order."], "caution": "Some of these results are doubtful; see the notes after them.", "structure": {"cell": {"a": 11.02, "c": 5.594}, "sites": [["Hf", "4c", 0, 0.5, 0], ["Hf", "16k", 0.0762, 0.2177, 0.2359], ["V", "2a", 0, 0, 0], ["Sn", "2b", 0, 0, 0.5], ["Sb", "8j", 0.1636, 0.6636, 0.25]], "relaxed_in": "r²SCAN", "starting_structure": "a calculated one, made by putting other elements into a structure from the Materials Project or the Crystallography Open Database and relaxing it with the learned potential PET-OMat"}, "values": {"sites": {"Hf1": {"Vzz_1e21_V_per_m2": 5.62, "asymmetry": 0.4, "isotope": "177Hf", "quadrupole_coupling_size_MHz": 458, "highest_NQR_line_MHz": 96.6}, "Hf2": {"Vzz_1e21_V_per_m2": -13.7, "asymmetry": 0.42, "isotope": "177Hf", "quadrupole_coupling_size_MHz": 1118, "highest_NQR_line_MHz": 235}, "V": {"Vzz_1e21_V_per_m2": 3.16, "asymmetry": 0.02, "isotope": "51V", "quadrupole_coupling_size_MHz": 3.98, "highest_NQR_line_MHz": 0.852}, "Sn": {"Vzz_1e21_V_per_m2": -5.38, "asymmetry": 0.01}, "Sb": {"Vzz_1e21_V_per_m2": 14.0, "asymmetry": 0.66, "isotope": "121Sb", "quadrupole_coupling_size_MHz": 184, "highest_NQR_line_MHz": 51.4}}}, "ground_state": {"method": "r²SCAN", "program": "dft", "energy_above_hull_meV_per_atom": 3, "magnetic_order": "antiferromagnetic"}, "notes_on_the_results": {"notes": ["By Löwdin's projections, Sb's p orbital along the axis of Vzz holds 1.18 electrons, and the two across it 1.24 each on average. These counts move charge from anions to cations, so they compare only between sites with like neighbours, and to about 0.03 electron. In our tests an imbalance of under 0.2 electron followed the gradient poorly.", "At Hf1, Hf2, V and Sn, a coarser mesh of k-points may change the gradient by up to a quarter, or by 0.04 × 10²¹ V/m² where it is small.", "The gradients are those of the magnetic state, whose order, uneven filling of the orbitals or slight distortion can give a site a gradient or an asymmetry that the structure's symmetry forbids. Where it makes a site's atoms differ, the largest is given. Vzz runs from +5.42 to +5.62 at Hf1. An NQR line leaves out the hyperfine field of that order, which would split it."]}, "run_times": {"this_property": ["r²SCAN single point with electric field gradients, 2 runs (32 atoms, spin-polarised): 8.9 min (98 k-points) and 19 min (192 k-points) on 16 vCPUs (Intel Xeon).", "r²SCAN single point (32 atoms, 144 k-points, spin-polarised): 25 min on 16 vCPUs (Intel Xeon).", "Together these used 14 vCPU-hours."]}}